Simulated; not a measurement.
{"formula": "RbAuPuS3", "space_group": "Cmcm", "property": "electric field gradients and quadrupole couplings", "method": {"name": "r²SCAN+rVV10", "program": "dft", "known_error": "These runs use the DFT code's usual PAW data, as the ground state did."}, "notes": ["The gradients are for atoms at rest. Vzz is the tensor's principal value of largest size. A coupling is the size of eQVzz/h, for the isotope's tabulated quadrupole moment Q (Stone, IAEA, INDC(NDS)-0833, 2021). A site's number counts its element's sites in the structure's order.", "Spin–orbit coupling is left out, which can move the gradients at and beside Au and Pu. In our tests it moved some heavy elements' by next to nothing, and Bi's in Bi₂Se₃ by over half.", "The gradients are those of the magnetic state, whose order, uneven filling of the orbitals or slight distortion can give a site a gradient or an asymmetry that the structure's symmetry forbids. Where it makes a site's atoms differ, the largest is given. An NQR line leaves out the hyperfine field of that order, which would split it.", "The remaining notes are on the crystal's structure and ground state.", "A partly filled 5f shell has several states in r²SCAN, and a calculation can end in one that is up to 0.1 eV per atom above the lowest, with another gap and another ranking of the magnetic orders.", "r²SCAN puts the filled 5f levels of plutonium too high and the empty ones too low, so the real gap may be much wider than r²SCAN's.", "r²SCAN+rVV10 can choose the wrong magnetic order, or give one to a crystal that really has none."], "caution": "Some of these results are doubtful; see the notes after them.", "structure": {"cell": {"a": 4.09, "b": 14.435, "c": 10.345}, "sites": [["Rb", "4c", 0, 0.2622, 0.25], ["Au", "4c", 0, 0.5609, 0.25], ["Pu", "4a", 0, 0, 0], ["S", "4c", 0, 0.9438, 0.25], ["S", "8f", 0, 0.3775, 0.536]], "relaxed_in": "r²SCAN+rVV10", "starting_structure": "a calculated one from the Alexandria database"}, "values": {"sites": {"Rb": {"Vzz_1e21_V_per_m2": 2.74, "asymmetry": 0.78, "isotope": "87Rb", "quadrupole_coupling_size_MHz": 8.84, "highest_NQR_line_MHz": 4.85}, "Au": {"Vzz_1e21_V_per_m2": -22.3, "asymmetry": 0.27, "Vzz_axis": "along c", "isotope": "197Au", "quadrupole_coupling_size_MHz": 295, "highest_NQR_line_MHz": 149}, "Pu": {"Vzz_1e21_V_per_m2": null}, "S1": {"Vzz_1e21_V_per_m2": 5.4, "asymmetry": 0.95, "isotope": "33S", "quadrupole_coupling_size_MHz": 9.07, "highest_NQR_line_MHz": 5.17}, "S2": {"Vzz_1e21_V_per_m2": 8.13, "asymmetry": 0.04, "isotope": "33S", "quadrupole_coupling_size_MHz": 13.6, "highest_NQR_line_MHz": 6.82}}}, "ground_state": {"method": "r²SCAN+rVV10", "program": "dft", "energy_above_hull_meV_per_atom": 0, "magnetic_order": "antiferromagnetic", "kind_of_order_is_decided_in_this_method": false}, "notes_on_the_results": {"notes": ["In 10²¹ V/m², Vzz comes out as +26.0 (asymmetry 0.79) at Pu. That isn't given as a value, since the f shell may be partly filled, and this calculation can't be relied on for which of its orbitals are filled.", "By Löwdin's projections in the DFT code, Au's d orbitals hold 9.63 electrons, and dxy + dx²−y² − (dxz + dyz)/2 − dz² is +0.13, with z along the axis of Vzz. These counts move charge from anions to cations, so they compare only between sites with like neighbours, and to about 0.03 electron. A positive imbalance makes Vzz more positive, but uneven p orbitals, which aren't counted, often outweigh it.", "The gradient at Au is less sure than the known error says. Those of linear gold(I) were 11 to 38% too small, and those of square-planar gold(III) up to 1.9 mm/s off, most of all where the measured one is near zero.", "Where the asymmetry is near 1, Vzz's sign and axis say little.", "The remaining notes are on the crystal's structure and ground state.", "The ground state's moments on plutonium are the spins alone, without the orbital moments that spin–orbit coupling brings. The real moments on plutonium, and their order, may be quite different, or they may vanish.", "The magnetic order is undecided, since the lowest states are too close to rank with confidence."]}, "run_times": {"this_property": ["r²SCAN+rVV10 single point with electric field gradients (24 atoms, 72 k-points, spin-polarised): 2.2 min on 4 vCPUs (Intel Xeon).", "r²SCAN+rVV10 single point (24 atoms, 72 k-points, spin-polarised): 1.8 min on 16 vCPUs (Intel Xeon).", "Together these used 38 vCPU-minutes."]}}